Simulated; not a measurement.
{"formula": "Ca3Ni4Si4", "space_group": "I-43m", "property": "plasma frequency and Fermi velocity", "method": {"name": "r²SCAN", "program": "The DFT code and BoltzTraP2 26.3.1", "known_error": "In our tests on 28 metals, its plasma frequencies missed the measured ones by 13% in the median and were mostly too high, most of all in the magnets Fe and FeSn, at 1.7 and 2.6 times the measured."}, "notes": ["BoltzTraP2 interpolated the bands from 56 irreducible k-points. The sums over the Fermi surface are at 300 K, without spin–orbit coupling. The plasma frequency is Drude's, unscreened. All electrons are taken to have one mean free path λ, which isn't calculated. Correlations that make electrons heavier are left out."], "values": {"plasma_frequency_eV": 3.14, "rms_fermi_velocity_1e5_m_per_s": 3.2, "resistivity_times_mean_free_path_1e-16_ohm_m2": 17.1}, "structure": {"cell": {"a": 7.15}, "sites": [["Ca", "6b", 0, 0.5, 0.5], ["Ni", "8c", 0.1335, 0.1335, 0.1335], ["Si", "8c", 0.3134, 0.3134, 0.3134]], "relaxed_in": "r²SCAN", "starting_structure": "a calculated one from the Alexandria database"}, "ground_state": {"method": "r²SCAN", "program": "dft", "energy_above_hull_meV_per_atom": 8, "magnetic_order": "none"}, "notes_on_the_results": {"notes": ["On their own k-mesh, these sums have 0.61 states per eV and atom at the Fermi level."]}, "run_times": {"this_property": ["r²SCAN single point with band energies, 2 runs (11 atoms, 7×7×7 k-mesh): 16 s (bands at 29 k-points) and 26 s (bands at 56 k-points) on 4 vCPUs (AMD EPYC).", "r²SCAN single point with band energies (11 atoms, 7×7×7 k-mesh, bands at 320 k-points): 22 s on 16 vCPUs (AMD EPYC).", "BoltzTraP2, band interpolation and Boltzmann transport, 2 runs (11 atoms, 4 bands): 3 s (29 irreducible k-points) and 4 s (56 irreducible k-points) on 4 vCPUs (AMD EPYC).", "Together these used 9.1 vCPU-minutes."]}}